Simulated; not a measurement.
{"property": "adsorption energy beyond DFT", "adsorbate": "H2S", "adsorbate_name": "hydrogen sulfide", "adsorbate_formula": "H2S", "surface": "a free monolayer of h-BN", "series": ["Adsorption of the hydrides of Si, P, S and Cl on a free monolayer of h-BN, changing the element", "Adsorption of H2S on layered materials, changing the material"], "definition": "The energy of the slab with one adsorbate, less those of the relaxed clean slab and the free adsorbate, so that a negative one means binding. It has no zero-point, thermal or spin–orbit term.", "slab": "The sheet has the bulk crystal's lattice, and one atom is held so that it can't drift. Its cell has 25 B and 25 N, and one adsorbate on one side, which is 0.74 per nm².", "structures": "A value beyond DFT is from single points on r²SCAN+rVV10's lattice and structures, and not at its own minimum. The structure with the adsorbate is the lowest found in which it stays whole, from poses that learned potentials proposed. No atom of it is within bonding distance of the surface, and it has no ordinary hydrogen bond.", "methods": {"RPA": "Exact exchange and the RPA's correlation on PBEsol's orbitals, with PAW, cutoffs of 570 eV for the orbitals and 200 eV for the response, and the DFT code's own corrections for that cutoff and for the mesh. It takes the whole slab, without spin, in a cell 16 Å high, with the Γ point, and the free adsorbate in a box. rSE adds renormalised single excitations.", "CCSD(T)-corrected": "The slab's value in RPA+rSE, plus CCSD(T)'s less RPA+rSE's on the slab's atoms that lie round the adsorbate, which are cut alike from the clean slab. With H on their 14 cut bonds they make the cluster H14B13N11. CCSD(T) is MP2, extrapolated from triple- and quadruple-zeta sets with half of the counterpoise correction, plus its difference from MP2 in the smaller set, with frozen cores, frozen natural orbitals and a tolerance of 1 meV. The sets are correlation-consistent, with diffuse functions on N and S. The cluster's RPA is extrapolated like its MP2, and its functionals take the larger set.", "the functionals": "Plane-wave PAW DFT, with a dipole correction and Gaussian smearing of 0.01 eV, extrapolated to none. r²SCAN+rVV10 relaxed the slabs at a cutoff of 570 eV with the Γ point. rev-vdW-DF2, RPBE-D3, HSE06-D3 and ωB97M-V are self-consistent single points on those structures, at 510 eV (570 for ωB97M-V). D3 is the dftd3 library's, with zero damping for RPBE and Becke–Johnson damping for HSE06. The free adsorbate is in a box, at Γ. The DFT code's cutoffs are the middle of a smooth edge, and its single points have its search for lower electronic states. The slab's runs have no spin, and that with the adsorbate was tested for a magnetic state."}, "known_errors": {"beyond DFT": "This sort of face and adsorbate is unchecked against measurements. In tests of convergence alone, a finer mesh or a higher response cutoff moved the RPA by 0.01 eV (1%) on average. A larger cluster moved the corrected value by 0.01 eV (1%). It also keeps the difference between RPA+rSE in plane waves and in Gaussians, which was 0.02 eV (2%) on average and 0.09 eV at most.", "the functionals": "Against 9 measured energies of hydrocarbons, N₂ and CO on graphite or graphene, r²SCAN+rVV10 passed our check. It missed them by 0.01 eV on average (3% of their mean), and changes between like cases by 0.02 eV (7%). The other methods' errors in the energies were 6% in rev-vdW-DF2 and 6% in RPBE-D3. None of those adsorbates had S, so this case counts as unchecked. In 76 adsorptions of molecules on silicon and, less often, its oxide and nitride, mostly weak ones, the mean differences from our values corrected to CCSD(T) were 8% (0.05 eV) for r²SCAN+rVV10, 10% for rev-vdW-DF2, 12% for ωB97M-V, 15% for RPBE-D3 and 17% for HSE06-D3. In 70 random cases, two searches that were at least as thorough as this one differed by over 0.05 eV in five (by up to 1.2 eV, or about 50%), and in a sixth only one of them found a minimum with the molecule whole. So a lower structure is missed in a few per cent or more. In 25 cases, 1.3 to 2 times the area moved the energy by 0.02 eV on average (1%), and 0.19 at most. In 27 cases on nine crystalline faces, a slab half as thick again moved it by 0.01 eV on average (1%) and 0.08 at most, but on rutile TiO₂(110) the thickness moved it by up to 0.3 eV (12%)."}, "adsorption_energy_eV": {"CCSD(T)-corrected": -0.16, "RPA+rSE": -0.16, "RPA": -0.12, "r²SCAN+rVV10": -0.17, "rev-vdW-DF2": -0.17, "RPBE-D3": -0.17, "HSE06-D3": -0.19, "ωB97M-V": -0.19}, "agreement": "All the methods agree on the sign.", "parts_of_RPA+rSE_eV": {"without_correlation": 0.16, "RPA_correlation": -0.28, "single_excitations": -0.04}, "the_cluster": {"adsorption_energy_on_it_alone_eV": {"r²SCAN+rVV10": -0.15, "ωB97M-V": -0.17, "Hartree–Fock": 0.11, "MP2": -0.18, "RPA": -0.1, "RPA+rSE": -0.14, "CCSD(T)": -0.14}, "the_slab's_CCSD(T)_value_with_r²SCAN+rVV10_in_place_of_RPA+rSE_eV": -0.16, "whole_counterpoise_correction_of_extrapolated_MP2_eV": -0.001, "largest_T1_diagnostic": 0.014, "structure": {"about": "In Å, with z along the outward normal. The cluster's last 14 H are its caps.", "adsorbate": ["S 0.00 0.00 0.00", "H 1.21 -0.24 -0.54", "H 0.47 -0.15 1.25"], "cluster": ["B 1.11 -3.50 -3.23", "B -0.15 -1.33 -3.25", "B -1.40 0.83 -3.25", "B -2.65 3.00 -3.24", "B 2.36 -1.33 -3.24", "B 1.10 0.84 -3.26", "B -0.15 3.00 -3.25", "B 3.61 0.83 -3.23", "B 2.36 3.00 -3.24", "B 4.86 3.00 -3.23", "B -1.40 -3.50 -3.24", "B -2.64 -1.33 -3.24", "B -3.89 0.83 -3.24", "N 1.11 -2.05 -3.24", "N -0.14 0.11 -3.27", "N -1.40 2.28 -3.25", "N 3.61 -2.05 -3.23", "N 2.36 0.11 -3.23", "N 1.11 2.28 -3.26", "N 3.61 2.28 -3.23", "N -0.14 -4.22 -3.23", "N -1.40 -2.05 -3.25", "N -2.64 0.11 -3.25", "N -3.90 2.28 -3.23", "H 2.14 -4.09 -3.23", "H -2.65 4.19 -3.23", "H -0.14 4.19 -3.24", "H 4.64 0.24 -3.23", "H 2.36 4.19 -3.24", "H 5.89 2.40 -3.23", "H 4.86 4.19 -3.23", "H -2.43 -4.09 -3.24", "H -3.68 -1.93 -3.24", "H -4.93 0.24 -3.23", "H 3.61 -3.06 -3.23", "H 4.48 -1.55 -3.23", "H -0.14 -5.23 -3.23", "H -4.77 2.78 -3.23"]}}, "run_times": ["r²SCAN+rVV10 and ωB97M-V on capped clusters or the free adsorbate, in a quadruple-zeta basis, in the DFT code (41 atoms): 12 s on one H200.", "r²SCAN+rVV10 and ωB97M-V on capped clusters or the free adsorbate, in a quadruple-zeta basis, in the DFT code (3 atoms): 3 s on 16 vCPUs (AMD EPYC).", "MP2 on capped clusters or the adsorbate, in triple- and quadruple-zeta bases, in the DFT code (41 atoms): 117 s on one H200.", "MP2 on capped clusters or the adsorbate, in triple- and quadruple-zeta bases, in the DFT code (3 atoms): 4 s on 16 vCPUs (AMD EPYC).", "the RPA on PBEsol's orbitals, for capped clusters or the adsorbate, in triple- and quadruple-zeta bases, in the DFT code (38 atoms): 128 s on one H200.", "the RPA on PBEsol's orbitals, for capped clusters or the adsorbate, in triple- and quadruple-zeta bases, in the DFT code (3 atoms): 4 s on 16 vCPUs (AMD EPYC).", "CCSD(T) on capped clusters or the free adsorbate, in a triple-zeta basis, in the DFT code (41 atoms): 33 s on one H200.", "CCSD(T) on capped clusters or the free adsorbate, in a triple-zeta basis, in the DFT code (3 atoms): 2 s on 16 vCPUs (AMD EPYC).", "the RPA on PBEsol's orbitals, in the DFT code, 3 runs (3 to 53 atoms): 19 to 31 s each on one H200."]}